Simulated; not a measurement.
{"formula": "ZrAsSe", "space_group": "Immm", "property": "orbital make-up of the electronic states", "method": {"name": "r²SCAN, with Löwdin's projections of the states", "program": "our DFT code", "known_error": "In our tests on 61 crystals, our DFT code and VASP agreed within 0.05 eV on a centre and 1 point on a share nine times in ten, but another choice of orbitals often changes a share by 10 to 60% of itself, and typically moves a centre by 0.1 eV, or by 0.3 for an early metal's d and 0.7 for a metal's p."}, "notes": ["Our DFT code projects the states on free atoms' orbitals, made orthogonal by Löwdin's method, and our own script averages over energy, so counts and shares are approximate.", "A shell's centre is the mean energy of the middle 80% of its filled states, over all its element's atoms, and its marks are the means around their 10% and 90% points. Its count includes its share of the bonds, so a formally empty shell has one too.", "Energies are from the Fermi level, and states are counted down to −17 eV. A shell may have gaps between its marks, so its centre is a mean and needn't be a level. Weight in a distant band can pull a mark far out, and the centre too.", "Densities of states are of both spins, and are converged to about 5%, except beside narrow peaks and in dips. Those at the Fermi level are averaged over about 0.1 eV, so beside a steep edge they take in its tail.", "The rest of the states lies in shells that aren't named, such as most elements' outer s, or in no orbital, as between the atoms. Most metals' empty p shells aren't projected on, so their neighbours' counts and shares take in part of that weight.", "These states are calculated without spin–orbit coupling, which would split Se 4p."], "structure": {"cell": {"a": 3.685, "b": 5.233, "c": 12.853}, "sites": [["Zr", "4i", 0, 0, 0.3681], ["As", "4g", 0, 0.2377, 0], ["Se", "4j", 0.5, 0, 0.2106]], "relaxed_in": "r²SCAN", "starting_structure": "a calculated one from the Alexandria database"}, "values": {"filled_shells": {"Zr 4d": {"electrons_per_atom": 2.9, "centre_eV": null, "lower_mark_eV": null, "upper_mark_eV": -0.7}, "As 4s": {"electrons_per_atom": 1.6, "centre_eV": -10.71, "lower_mark_eV": -12.4, "upper_mark_eV": -6.3}, "As 4p": {"electrons_per_atom": 3.5, "centre_eV": -2.79, "lower_mark_eV": null, "upper_mark_eV": -0.8}, "Se 4p": {"electrons_per_atom": 4.5, "centre_eV": -3.02, "lower_mark_eV": -5.0, "upper_mark_eV": -1.2}}, "states_at_the_fermi_level_per_eV_per_atom": 0.13, "mean_states_per_eV_per_atom_in_ranges_from_the_fermi_level": {"−1.5 to 0 eV": 0.56, "−0.3 to 0 eV": 0.25, "0 to 0.3 eV": 0.11, "0 to 1.5 eV": 0.16}, "shares_at_the_fermi_level_percent": {"Zr 4d": 53, "As 4p": 30, "Se 4p": 13, "As 4s": 1, "the rest": 3}, "states_at_the_fermi_level_per_eV_per_atom_of_its_element": {"Zr 4d": 0.21, "As 4s": 0.003, "As 4p": 0.12, "Se 4p": 0.053}}, "ground_state": {"method": "r²SCAN", "program": "our DFT code", "energy_above_hull_meV_per_atom": 0, "magnetic_order": "none"}, "notes_on_the_results": {"notes": ["Part of Zr 4d lies far down, among the s bands, which pull its lower mark down to −8.5 eV, and can pull its centre too, which comes out at −2.67 eV, so neither is given as a value.", "Part of As 4p lies far down, among the s bands, which pull its lower mark down to −6.6 eV, so that isn't given as a value.", "Within 1.5 eV of the Fermi level the density of states, per eV and atom and averaged over about 0.1 eV, is highest (1.00) at −1.20 eV. Within 1.5 eV of the Fermi level it is lowest (0.098) at +0.10 eV."]}, "run_times": {"this_property": ["Our DFT code, r²SCAN single point with density of states (6 atoms, 10×10×10 k-mesh, 19×19×19 k-mesh for the density of states): 32 s on 16 vCPUs (AMD EPYC)."]}}